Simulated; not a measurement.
{"formula": "Y12Co5Sb", "space_group": "Immm", "property": "Bader charges", "method": {"name": "r²SCAN, with Bader's analysis of the density", "program": "our DFT code", "known_error": "In our tests on over 100 crystals, our DFT code's and VASP's mean charges of an element differed by 0.01 e in the median, and by about 0.3 e at most, in perchlorates, where our DFT code's match a calculation with all the electrons."}, "notes": ["Sites are numbered by element in the order of the structure's list, and are given only where an element's atoms differ by 0.05 e or more.", "A Bader charge is not an oxidation state: in a salt it's usually smaller, and in an alloy it also counts how the atoms share the space.", "Our own script averages the atoms' charges, and gives any maximum of the density on a bond between two like atoms of a non-metal or metalloid to those atoms.", "Electrons between the atoms, as in an electride, count as an atom's unless the density has a maximum there.", "The values leave out spin–orbit coupling.", "The remaining notes are on the crystal's structure and ground state.", "r²SCAN can give a metal moments that are too large, or that the real one lacks, and can choose the wrong order."], "caution": "Some of these results are doubtful; see the notes after them.", "structure": {"cell": {"a": 9.442, "b": 9.561, "c": 9.92}, "sites": [["Y", "8l", 0, 0.198, 0.2104], ["Y", "8m", 0.3052, 0, 0.3131], ["Y", "8n", 0.2878, 0.1821, 0], ["Co", "2a", 0, 0, 0], ["Co", "4g", 0, 0.3822, 0], ["Co", "4j", 0.5, 0, 0.109], ["Sb", "2c", 0.5, 0.5, 0]], "relaxed_in": "r²SCAN", "starting_structure": "a calculated one from the Alexandria database"}, "values": {"mean_charges_e": {"Y": null, "Co": -2.12, "Sb": -2.12}, "charges_of_unlike_sites_e": {"Co1": -2.58, "Co2": -1.98, "Co3": -2.04}, "mean_basin_volumes_Å3": {"Y": 20.5, "Co": 28.4, "Sb": 46.6}, "electrons_outside_the_atoms_per_formula_unit": null}, "ground_state": {"method": "r²SCAN", "program": "our DFT code", "energy_above_hull_meV_per_atom": 0, "magnetic_order": "antiferromagnetic", "kind_of_order_is_decided_in_this_method": false}, "notes_on_the_results": {"notes": ["The density has maxima away from the nuclei, whose 1.29 electrons per formula unit belong to no atom.", "Some are so faint that a small change of the density could remove them. Y has +1.17 e with them and about +1.06 without, so its charge is not settled.", "The basins leave out 3% of the cell, where the density is under 0.001 electrons per bohr³ or belongs to no atom.", "The remaining notes are on the crystal's structure and ground state.", "The magnetic order is undecided, since the lowest states are too close to rank with confidence."]}, "run_times": {"this_property": ["Our DFT code, r²SCAN single point with Bader charges (36 atoms, 96 k-points, spin-polarised): 5.4 min on 16 vCPUs (AMD EPYC)."]}}